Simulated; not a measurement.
{"material": "amorphous Si₇₀Ge₂₀Sr₁₀ oxide", "family": "silicate glasses and oxynitrides", "design": {"base": "Si", "second": "Sr", "second_percent": 10, "third": "Ge", "third_percent": 20, "fourth": null, "fourth_percent": 0, "nitrogen": 0}, "nominal_atomic_percent": {"Ge": 6.9, "O": 65.52, "Si": 24.14, "Sr": 3.45}, "method": "One cell of this glass, which learned potentials quenched from the melt and DFT then relaxed. One cell's values scatter about the glass's. Springs kept the hot anions from pairing. So fast a quench leaves more disorder than a real glass has, and the composition may really crystallise or unmix. VASP then calculated the cells in r²SCAN+rVV10 at one k-point, without spin. A learned potential proposes how the ions follow a strain or a field, and directions in which it slides are pinned. That can leave one cell's modulus a fifth too high. The moduli are Voigt's averages, an upper bound. Neighbours are counted within 1.32 times the cation's usual distance to its three nearest anions, and their means are over the cations. The mean bond length averages each kind of bond's median. The formation energy is from the elements' crystals and molecules, with no correction. The electrons' responses are plain r²SCAN's. The spectrum is of independent electrons on a finer mesh, with the empty bands raised by HSE06's shift. Tauc's line is fitted where α is 30,000 to 200,000 per cm, and no gap is given where it ends well below the cells' lowest transitions. The index is at 633 nm, from ε∞ in a finite field, with that spectrum's dispersion.", "check_against_measurements": {"summary": "Against measurements on dense films and bulk glasses of oxides and oxynitrides, this method's mean error, and its root-mean-square error in a change, were: density 1% low and 5% (45 cases); Young's modulus 18% low and 21% (29 cases); index 1% high and 3% (34 cases); dielectric constant κ 3% low and 37% (76 cases); Tauc gap 13% low and 23% (31 cases, and 1 with no value). Over amorphous materials of all sorts, they were 1% high and 2% for 50 bond lengths, and 1% high and 13% for 53 coordination numbers. No formation energy or thermal conductivity was compared.", "properties": {"density": {"bar": "met", "least_change_taken_as_resolved": "12%"}, "Young's modulus": {"bar": "missed, with an error in a change of 21% (23% among films), against a bar of 11% and 64% for predicting no change", "least_change_taken_as_resolved": "26%"}, "refractive index": {"bar": "missed, with an error in a change of 4.1% among films, against a bar of 3.5% and 19% for predicting no change", "least_change_taken_as_resolved": "7%"}, "dielectric constant κ": {"bar": "missed, with an error in a change of 37% (45% among films), against a bar of 15% and 90% for predicting no change", "least_change_taken_as_resolved": "57%"}, "Tauc gap": {"bar": "missed, with an error in a change of 23%, against a bar of 9% and 39% for predicting no change", "least_change_taken_as_resolved": "26%"}, "mean bond length": {"bar": "missed, with an error in a change of 2.7% among films, against a bar of 2% and 22% for predicting no change", "least_change_taken_as_resolved": "4%"}, "mean coordination number": {"bar": "missed, with an error in a change of 13% (15% among films), against a bar of 10% and 69% for predicting no change", "least_change_taken_as_resolved": "17%"}}}, "atoms_in_the_cell": {"Ge": 7, "O": 66, "Si": 24, "Sr": 4}, "density_g_per_cm3": 2.96, "youngs_modulus_gpa": 63.744, "mean_coordination": 4.343, "mean_bond_length_angstrom": 1.827, "formation_energy_ev_per_atom": -2.758, "bulk_modulus_gpa": 41.105, "shear_modulus_gpa": 25.671, "failures": [], "structure_from_the_learned_potential": {"cubic_cell_side_angstrom": 11.333, "positions_angstrom": {"Ge": [[10.294, 2.397, 11.307], [8.855, 10.192, 3.972], [0.619, 8.115, 7.39], [7.288, 7.625, 2.793], [0.287, 5.13, 0.181], [7.252, 3.129, 10.233], [8.259, 0.327, 1.188]], "O": [[6.679, 10.68, 8.454], [4.951, 0.583, 10.085], [9.156, 0.608, 4.224], [4.129, 0.613, 7.519], [7.099, 1.768, 9.179], [7.537, 1.669, 2.015], [9.697, 10.204, 8.567], [8.285, 10.292, 2.238], [3.844, 5.739, 0.367], [10.619, 7.993, 1.859], [6.116, 3.025, 0.218], [1.341, 8.299, 3.695], [7.608, 6.827, 8.208], [3.06, 5.284, 9.114], [5.356, 6.375, 9.601], [4.234, 10.363, 2.32], [1.354, 6.083, 1.15], [4.492, 4.635, 4.856], [8.142, 7.244, 1.343], [3.136, 3.028, 8.192], [8.948, 3.331, 10.67], [6.531, 3.933, 2.614], [2.409, 9.837, 11.304], [3.259, 7.93, 1.748], [10.136, 6.12, 0.043], [4.951, 1.707, 2.299], [0.235, 6.435, 7.039], [10.663, 0.158, 6.414], [2.313, 3.38, 3.845], [5.665, 5.257, 7.194], [0.664, 10.185, 1.929], [4.859, 9.075, 0.052], [5.148, 0.069, 4.528], [7.186, 4.545, 9.252], [11.27, 1.875, 9.942], [5.698, 8.163, 2.456], [0.612, 4.926, 9.817], [5.054, 2.692, 6.486], [3.047, 7.604, 10.09], [11.303, 10.352, 10.666], [3.773, 9.84, 9.04], [7.889, 8.649, 4.075], [9.441, 8.569, 10.791], [2.052, 8.814, 6.912], [2.518, 1.826, 5.905], [11.285, 4.495, 5.201], [6.885, 3.93, 5.228], [11.158, 3.6, 0.931], [1.455, 0.883, 0.477], [8.466, 10.147, 5.987], [9.854, 0.96, 0.841], [2.311, 0.657, 9.362], [7.191, 6.181, 3.83], [0.41, 1.497, 4.387], [1.064, 4.105, 7.595], [7.361, 11.261, 11.087], [0.03, 8.188, 9.075], [2.8, 0.766, 3.54], [3.181, 5.665, 2.965], [10.472, 9.581, 3.963], [9.702, 2.526, 5.81], [8.994, 4.256, 3.894], [2.147, 3.104, 10.386], [10.486, 8.763, 6.596], [9.102, 5.054, 6.49], [2.24, 5.501, 5.524]], "Si": [[0.904, 5.124, 6.35], [3.805, 0.112, 9.038], [3.525, 9.085, 10.431], [1.511, 1.636, 10.371], [3.622, 2.097, 7.038], [10.438, 9.35, 9.758], [4.393, 0.436, 3.183], [6.23, 2.569, 1.783], [9.616, 7.526, 0.702], [3.849, 6.205, 10.134], [10.355, 1.188, 5.178], [2.901, 6.358, 1.552], [6.547, 0.274, 9.708], [0.17, 8.94, 2.875], [7.401, 4.555, 3.816], [4.542, 8.925, 1.634], [9.81, 10.207, 6.93], [2.009, 4.061, 8.999], [5.498, 4.183, 6.009], [2.998, 4.788, 4.28], [1.102, 10.621, 0.465], [6.435, 5.823, 8.539], [1.98, 1.895, 4.381], [9.717, 4.102, 5.38]], "Sr": [[9.695, 5.439, 8.822], [2.862, 9.538, 4.889], [8.401, 7.346, 6.076], [6.585, 0.53, 6.421]]}}, "structure_relaxed_by_dft": {"cubic_cell_side_angstrom": 11.325, "positions_angstrom": {"Ge": [[10.287, 2.391, 11.301], [8.847, 10.183, 3.978], [0.618, 8.114, 7.394], [7.269, 7.619, 2.795], [0.279, 5.125, 0.198], [7.245, 3.116, 10.205], [8.253, 0.315, 1.185]], "O": [[6.67, 10.653, 8.427], [4.959, 0.582, 10.066], [9.157, 0.612, 4.21], [4.122, 0.614, 7.504], [7.11, 1.747, 9.153], [7.518, 1.655, 2.008], [9.682, 10.202, 8.57], [8.282, 10.27, 2.239], [3.843, 5.739, 0.366], [10.587, 7.98, 1.873], [6.106, 3.019, 0.2], [1.329, 8.253, 3.696], [7.637, 6.833, 8.226], [3.06, 5.28, 9.102], [5.356, 6.382, 9.585], [4.226, 10.364, 2.314], [1.351, 6.082, 1.161], [4.489, 4.608, 4.86], [8.118, 7.226, 1.342], [3.122, 3.02, 8.197], [8.942, 3.323, 10.647], [6.532, 3.931, 2.596], [2.408, 9.836, 11.295], [3.246, 7.934, 1.742], [10.12, 6.115, 0.044], [4.929, 1.721, 2.285], [0.236, 6.434, 7.032], [10.65, 0.165, 6.415], [2.309, 3.385, 3.81], [5.693, 5.292, 7.162], [0.671, 10.161, 1.941], [4.858, 9.074, 0.05], [5.156, 0.089, 4.518], [7.173, 4.527, 9.216], [11.266, 1.871, 9.932], [5.675, 8.16, 2.47], [0.618, 4.922, 9.825], [5.075, 2.705, 6.527], [3.039, 7.6, 10.083], [11.289, 10.347, 10.67], [3.777, 9.829, 9.028], [7.872, 8.641, 4.078], [9.421, 8.569, 10.794], [2.051, 8.823, 6.91], [2.537, 1.868, 5.886], [11.278, 4.489, 5.197], [6.888, 3.904, 5.211], [11.138, 3.595, 0.951], [1.453, 0.883, 0.49], [8.455, 10.148, 5.982], [9.851, 0.952, 0.849], [2.314, 0.652, 9.363], [7.177, 6.173, 3.833], [0.411, 1.506, 4.389], [1.05, 4.102, 7.6], [7.358, 11.241, 11.07], [0.024, 8.186, 9.079], [2.794, 0.761, 3.54], [3.201, 5.674, 2.969], [10.465, 9.569, 3.974], [9.685, 2.527, 5.81], [8.995, 4.255, 3.878], [2.151, 3.102, 10.395], [10.476, 8.762, 6.598], [9.091, 5.053, 6.478], [2.243, 5.484, 5.524]], "Si": [[0.902, 5.116, 6.349], [3.806, 0.111, 9.025], [3.52, 9.082, 10.422], [1.515, 1.632, 10.372], [3.628, 2.106, 7.037], [10.42, 9.347, 9.763], [4.388, 0.446, 3.173], [6.218, 2.568, 1.767], [9.593, 7.518, 0.706], [3.848, 6.203, 10.121], [10.346, 1.192, 5.174], [2.9, 6.358, 1.555], [6.552, 0.254, 9.684], [0.162, 8.916, 2.882], [7.4, 4.548, 3.803], [4.531, 8.925, 1.631], [9.795, 10.206, 6.933], [2.003, 4.057, 9.004], [5.514, 4.184, 6.008], [3.002, 4.782, 4.271], [1.097, 10.612, 0.477], [6.447, 5.834, 8.531], [1.979, 1.903, 4.367], [9.708, 4.099, 5.368]], "Sr": [[9.693, 5.418, 8.816], [2.86, 9.51, 4.867], [8.408, 7.337, 6.074], [6.597, 0.556, 6.408]]}}, "run_times": ["melt and quench on the learned potential PET-MAD-S 1.6, 6 runs (99 to 102 atoms): 6,241 to 8,383 s each on 4 vCPUs (AMD EPYC).", "r²SCAN+rVV10 relaxation in VASP, 6 runs (99 to 102 atoms): 537 to 3,781 s each on 16 vCPUs (AMD EPYC, Intel Xeon).", "r²SCAN response to a field in VASP, 4 runs (99 to 101 atoms): 1,097 to 1,694 s each on 16 vCPUs (AMD EPYC, Intel Xeon).", "r²SCAN+rVV10 force constants in VASP, 4 runs (99 to 101 atoms): 885 to 1,336 s each on 16 vCPUs (AMD EPYC).", "r²SCAN+rVV10 elastic constants in VASP, 6 runs (99 to 102 atoms): 1,447 to 4,036 s each on 16 vCPUs (AMD EPYC, Intel Xeon).", "HSE06 levels in VASP, 4 runs (99 to 101 atoms): 164 to 196 s each on 16 vCPUs (AMD EPYC, Intel Xeon).", "r²SCAN optical spectrum in VASP, 4 runs (99 to 101 atoms): 455 to 1,317 s each on 16 vCPUs (AMD EPYC, Intel Xeon).", "r²SCAN response to a field in VASP (again, by damped steps, as the Born charges had missed their sum rule) (101 atoms): 2,378 s on 16 vCPUs (Intel Xeon)."]}